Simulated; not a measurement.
{"material": "amorphous Sb₂₁Se₆₅Te₁₄", "family": "selector and phase-change alloys", "design": {"base": "Se", "second": "Te", "second_percent": 14, "third": "Sb", "third_percent": 21, "fourth": null, "fourth_percent": 0}, "nominal_atomic_percent": {"Sb": 21.0, "Se": 65.0, "Te": 14.0}, "method": "One cell of this glass. A learned potential (a NEP) made a melt of about 100 atoms at 1400 K. The DFT code then cooled it on r²SCAN+rVV10's own forces, from 1200 to 300 K at 14 K/ps under 0.3 GPa, at Γ, with large-core PAW datasets, a cutoff of 300 eV, a smearing of 0.15 eV, steps of 10 fs and a loose convergence of the electrons. It then relaxed the atoms and the volume at 0 K, with its usual datasets. One cell's values scatter about the glass's. The load was chosen to bring six trial glasses near their measured densities when a learned potential cooled them. So fast a quench leaves more disorder than a real glass has, and the composition may really crystallise or unmix. The DFT code calculated the cells in r²SCAN+rVV10 at Γ, without spin. A cell counts as relaxed if no force is over 0.15 eV/Å. A learned potential proposes how the ions follow a strain or a field, and directions in which it slides are pinned. That can leave one cell's modulus a fifth too high. The moduli are Voigt's averages, an upper bound. Neighbours are counted within 0.4 Å of the sum of their covalent radii but not across four-membered rings, and their means are over the atoms. The mean bond length averages each kind of bond's median. The formation energy is from the elements' crystals, in the same build and at the same cutoff but on their own k-meshes, with no correction. The electrons' responses are plain r²SCAN's. ε∞ and the Born charges are by perturbation theory, on a shifted 2×2×2 mesh. The spectrum is the DFT code's, of independent electrons on a 2×2×2 mesh, with the empty bands raised by HSE06's shift. Tauc's line is fitted where α is 100,000 to 400,000 per cm. The index is at 1550 nm, from that spectrum alone. The index leaves out the defects' absorption, below the Tauc gap or under 0.25 eV in r²SCAN. From that cut up to the foot of the range of Tauc's fit, or to 0.2 eV above the cut if that is higher, ε₂ is capped by a curve of Tauc's form, (1 − cut/E)², which is scaled to meet the spectrum there, so that ε₂ falls to zero with no step. That shape is a choice. The cut, and the share of ε₂ that the cap keeps, are the whole glass's. A nearly gapless cell's index can be a fifth from the others'.", "check_against_measurements": "None of these values has been checked against measurements.", "atoms_in_the_cell": {"Sb": 20, "Se": 63, "Te": 14}, "density_g_per_cm3": 4.906, "mean_coordination": 2.227, "mean_bond_length_angstrom": 2.574, "formation_energy_ev_per_atom": -0.043, "static_dielectric_constant": 16.278, "refractive_index": 3.111, "tauc_gap_ev": 1.235, "electronic_dielectric_constant": 9.824, "hse06_gap_between_levels_at_gamma_ev": 0.996, "failures": ["It gave no elastic constants. They came out unstable, which this method's noise can cause."], "structure_relaxed_by_dft": {"cubic_cell_side_angstrom": 14.602, "positions_angstrom": {"Sb": [[5.167, 2.908, 11.832], [5.498, 14.353, 8.864], [1.207, 10.723, 4.17], [11.502, 10.431, 11.419], [2.182, 7.696, 6.705], [6.718, 0.679, 0.261], [8.281, 7.334, 4.803], [7.73, 10.896, 11.321], [10.165, 4.664, 7.187], [3.959, 3.558, 1.607], [0.282, 4.905, 12.595], [4.281, 10.972, 13.489], [0.71, 11.553, 11.204], [6.453, 10.715, 3.637], [0.836, 9.263, 14.389], [3.448, 8.419, 2.383], [7.121, 7.312, 12.42], [11.112, 13.984, 2.269], [1.048, 4.835, 4.026], [12.997, 2.67, 1.274]], "Se": [[3.246, 2.673, 10.123], [7.668, 11.751, 1.527], [12.566, 4.38, 9.601], [1.82, 3.538, 6.918], [9.754, 11.887, 12.654], [10.81, 10.108, 1.193], [10.283, 3.403, 12.21], [9.008, 7.99, 10.927], [6.014, 8.373, 2.422], [10.746, 1.431, 0.693], [2.438, 1.793, 5.546], [0.258, 8.578, 12.05], [6.776, 7.782, 8.799], [1.467, 14.104, 11.131], [12.39, 4.693, 5.71], [5.526, 5.142, 0.189], [8.353, 4.097, 13.368], [8.758, 3.76, 5.133], [7.516, 2.218, 2.194], [5.345, 14.215, 5.101], [8.447, 9.886, 5.081], [6.643, 4.68, 10.536], [0.993, 9.11, 8.611], [14.6, 1.577, 14.133], [12.773, 1.761, 7.285], [7.137, 3.877, 8.379], [5.752, 13.167, 1.426], [3.283, 8.281, 14.29], [4.03, 4.945, 12.972], [12.36, 12.429, 4.984], [1.544, 2.222, 3.378], [0.054, 7.673, 5.173], [14.208, 10.624, 7.443], [10.863, 8.28, 14.367], [13.394, 6.194, 10.868], [13.744, 14.226, 1.997], [6.853, 13.301, 12.103], [12.459, 4.793, 14.358], [1.585, 11.743, 13.67], [10.568, 3.038, 3.827], [13.928, 2.541, 12.09], [10.985, 0.794, 4.517], [5.826, 1.235, 6.705], [1.649, 13.145, 4.99], [13.021, 12.431, 11.977], [3.231, 9.734, 5.486], [4.228, 1.369, 0.157], [7.515, 13.538, 4.425], [10.62, 7.007, 3.516], [3.522, 12.926, 7.957], [6.917, 9.686, 13.522], [3.489, 5.505, 4.316], [2.943, 11.01, 2.219], [8.977, 4.989, 0.894], [6.835, 12.229, 8.014], [5.68, 3.012, 3.424], [5.625, 7.319, 6.751], [8.751, 7.28, 0.345], [4.468, 13.308, 11.915], [4.94, 7.885, 10.387], [9.457, 7.163, 7.159], [10.645, 11.259, 9.067], [1.183, 5.57, 1.517]], "Te": [[11.797, 9.2, 3.439], [13.964, 14.272, 4.606], [13.578, 6.387, 7.201], [12.012, 14.267, 8.573], [4.325, 10.46, 10.695], [1.409, 14.171, 8.605], [9.602, 0.608, 9.507], [0.018, 2.818, 8.837], [10.204, 0.816, 12.183], [13.411, 6.527, 1.422], [2.019, 4.945, 10.125], [8.704, 13.304, 6.706], [5.265, 4.718, 6.792], [11.888, 9.491, 7.693]]}}, "youngs_modulus_gpa": null, "run_times": ["melt and quench on a learned NEP in LAMMPS, and an anneal on PET-MAD-S 1.6, of which only 4 hot melts are used here, 6 runs (97 to 103 atoms): 835 to 1,078 s each on 4 vCPUs (AMD EPYC).", "r²SCAN+rVV10 dynamics in the DFT code, for one of a quench's four stages, 16 runs (97 to 103 atoms): 175 to 371 s each on one H100.", "r²SCAN+rVV10 relaxation, 4 runs (97 to 103 atoms): 177 to 308 s each on 8 vCPUs (Intel Xeon).", "r²SCAN optical spectrum and HSE06 levels in the DFT code, 4 runs (97 to 103 atoms): 159 to 217 s each on 16 vCPUs (AMD EPYC, Intel Xeon).", "elastic constants in the DFT code, with no result: 367 s on 16 vCPUs (Intel Xeon).", "r²SCAN response to a field in the DFT code, 4 runs (97 to 103 atoms): 21 to 28 s each on one H100.", "r²SCAN+rVV10 force constants in the DFT code, along moves proposed by the learned potential PET-MAD-S 1.6, 4 runs (97 to 103 atoms): 250 to 448 s each on 16 vCPUs (Intel Xeon).", "r²SCAN+rVV10 elastic constants in the DFT code, with the ions' moves proposed by the learned potential PET-MAD-S 1.6, 3 runs (97 to 103 atoms): 223 to 361 s each on 16 vCPUs (AMD EPYC)."]}